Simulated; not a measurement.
{"formula": "Y6C2Te3Se", "space_group": "C2/m", "property": "band gap", "method": {"name": "HSE06, without phonons or spin–orbit coupling, but for the values that name the coupling", "program": "dft", "known_error": "In our tests HSE06 closed several narrow gaps, of up to 0.3 eV, and an optical one of 0.75 eV. A zero can also be false where the real crystal has a lower symmetry."}, "notes": ["The calculation keeps the crystal's symmetry, so it could miss a gap that needs orbitals or charges to order, or atoms to pair."], "structure": {"cell": {"a": 18.029, "b": 3.944, "c": 8.38, "beta": 105.98}, "sites": [["Y", "4i", 0.172, 0, 0.6392], ["Y", "4i", 0.1816, 0, 0.0519], ["Y", "4i", 0.4703, 0, 0.2437], ["C", "4i", 0.3296, 0, 0.164], ["Te", "2a", 0, 0, 0], ["Te", "4i", 0.342, 0, 0.6657], ["Se", "2c", 0, 0, 0.5]], "relaxed_in": "r²SCAN", "starting_structure": "a calculated one from the Alexandria database"}, "values": {"band_gap_eV": 0.0, "band_gap_with_spin_orbit_eV": 0.0}, "ground_state": {"method": "r²SCAN", "program": "dft", "energy_above_hull_meV_per_atom": 0, "band_gap_eV": 0.0, "band_gap_with_spin_orbit_eV": 0.0, "magnetic_order": "none"}, "notes_on_the_results": {"notes": ["When HSE06 is made self-consistent with spin–orbit coupling, there is still no gap."]}, "run_times": {"this_property": ["HSE06 single point with band energies (12 atoms, 80 k-points, bands at 8 k-points): 42 s on 16 vCPUs (AMD EPYC).", "r²SCAN+SOC single point with band energies (12 atoms, 96 k-points, with a search for the band edges over many further k-points): 68 s on 16 vCPUs (AMD EPYC).", "HSE06+SOC single point with band energies (12 atoms, 80 k-points, bands at 4 k-points): 3.9 min on 32 vCPUs (AMD EPYC).", "Together these used 2.6 vCPU-hours."]}}